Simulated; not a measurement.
{"formula": "YAuGa3", "space_group": "I4mm", "property": "relaxed structure and formation energy", "method": {"name": "r²SCAN", "program": "our DFT code", "known_error": "On alloys and other crystals with few anions or none in our tests, it missed measured formation enthalpies by 0.05 eV per atom and volumes by 1.5% on average. Its competing phases and elements may have used one too. Put on one zero, their energies agreed within 0.13 meV per atom in nine of ten, but about one magnetic run in fifty ended in another state."}, "notes": ["A learned potential took the relaxation's first steps, and DFT finished it. No distortion of lower symmetry was looked for, except any that an order of spins or orbitals brings, so the crystal may be unstable against one.", "The values with spin–orbit coupling rest on a further run, with no atom moved. All the others leave it out. In our tests on six compounds, our DFT code and VASP differed by 0.01 eV per atom on average in the coupling's effect on the formation energy.", "The hull is built from a list of measured and predicted phases of these elements, in the same method. Most of those were relaxed by a learned potential and then loosely by DFT, which in a few left the potential's cell as it was.", "In our tests the cohesive energies of 22 transition metals missed by 0.4 eV per atom on average, and a compound carries its elements' errors in proportion.", "The states at the Fermi level are averaged over about 0.1 eV.", "A label such as Ga1 counts that element's sites, in the structure's order.", "The formation energy is relative to hcp Y (ferromagnetic in r²SCAN, unlike the real metal; the moments lower that metal by about 40 meV per Y atom), fcc Au and α-Ga.", "Our list of phases has no other structure of this formula, so none was compared."], "values": {"formation_energy_eV_per_atom": -0.615, "energy_above_hull_meV_per_atom": 0, "cohesive_energy_eV_per_atom": 3.83, "band_gap_eV": 0.0, "states_at_fermi_level_per_eV_per_atom": 0.17, "unenhanced_sommerfeld_coefficient_mJ_per_K2_per_mol_of_atoms": 0.41, "density_g_per_cm3": 8.6, "volume_Å3_per_atom": 19.12, "magnetic_order": "none", "formation_energy_with_spin_orbit_eV_per_atom": -0.631, "band_gap_with_spin_orbit_eV": 0.0, "states_at_fermi_level_with_spin_orbit_per_eV_per_atom": 0.18, "dimensions_of_bonding": 3, "is_polar": true, "nearest_neighbours_Å": {"Au–Ga": 2.46, "Y–Ga": 3.12}, "neighbours": {"Y": "12 Ga (4 at 3.12, 4 at 3.36 and 4 at 3.59 Å) and 4 Au at 3.24 Å", "Au": "5 Ga (1 at 2.46 and 4 at 2.58 Å) and 4 Y at 3.24 Å", "Ga1": "1 Au at 2.46 Å, 4 Ga at 2.60 Å and 4 Y at 3.12 Å", "Ga2": "2 Au at 2.58 Å, 6 Ga (2 at 2.60 and 4 at 2.93 Å) and 4 Y (2 at 3.36 and 2 at 3.59 Å) [distorted cuboctahedron]"}, "lowest_mixture_of_other_formulas": [{"formula": "Y2Au3Ga5", "space_group": "Ibam", "share_of_atoms": 0.526, "formation_energy_eV_per_atom": -0.657, "structure_is_from": "OQMD"}, {"formula": "Y3Ga8", "space_group": "C2/m", "share_of_atoms": 0.347, "formation_energy_eV_per_atom": -0.64, "structure_is_by_analogy": true}, {"formula": "AuGa2", "space_group": "Fm-3m", "share_of_atoms": 0.126, "formation_energy_eV_per_atom": -0.225, "structure_is_from": "the Materials Project"}], "energy_above_that_mixture_meV_per_atom": -18}, "structure": {"cell": {"a": 4.138, "c": 11.166}, "sites": [["Y", "2a", 0, 0, 0], ["Au", "2a", 0, 0, 0.376], ["Ga", "2a", 0, 0, 0.5967], ["Ga", "4b", 0, 0.5, 0.2376]], "relaxed_in": "r²SCAN", "before_relaxation": {"source": "a guess, made by putting other elements into another crystal's structure, and relaxing or resizing it with learned potentials", "space_group": "I4mm", "cell": {"a": 4.22, "c": 10.817}, "sites": [["Y", "2a", 0, 0, 0], ["Au", "2a", 0, 0, 0.3727], ["Ga", "2a", 0, 0, 0.5997], ["Ga", "4b", 0, 0.5, 0.2394]]}}, "notes_on_the_results": {"notes": ["The relaxed crystal is itself among the listed phases, one built by analogy with a form of SmAuGa₃.", "No lower state came from starting with parallel spins."]}, "run_times": {"relaxation_and_ground_state": ["The learned potential PET-MAD, first guess at the structure, which DFT may not use (5 atoms): 9 s on 4 vCPUs (AMD EPYC).", "Our DFT code, r²SCAN single point, 5 runs (5 atoms): from 7 s (400 k-points, light settings) to 10 s (400 k-points, spin-polarised, light settings) on 4 vCPUs (AMD EPYC), summing to 45 s.", "Our DFT code, r²SCAN relaxation (5 atoms, 400 k-points, 8 steps): 14 s on 4 vCPUs (AMD EPYC).", "Our DFT code, r²SCAN single point with band energies (5 atoms, 512 k-points, bands at 187 k-points): 16 s on 4 vCPUs (AMD EPYC).", "Our DFT code, r²SCAN single point with density of states (5 atoms, 243 k-points, 1,944-point k-mesh for the density of states): 14 s on 4 vCPUs (AMD EPYC).", "Our DFT code, r²SCAN+SOC single point with density of states (5 atoms, 243 k-points, 1,944-point k-mesh for the density of states): 21 s on 16 vCPUs (AMD EPYC).", "Together these used 12 vCPU-minutes."]}}